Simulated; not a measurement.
{"formula": "TaSi2", "space_group": "P6_222", "property": "plasma frequency and Fermi velocity", "method": {"name": "r²SCAN", "program": "The DFT code and BoltzTraP2 26.3.1", "known_error": "In our tests on 28 metals, its plasma frequencies missed the measured ones by 13% in the median and were mostly too high, most of all in the magnets Fe and FeSn, at 1.7 and 2.6 times the measured."}, "notes": ["BoltzTraP2 interpolated the bands from 144 irreducible k-points. The sums over the Fermi surface are at 300 K, without spin–orbit coupling. The plasma frequency is Drude's, unscreened. All electrons are taken to have one mean free path λ, which isn't calculated. Correlations that make electrons heavier are left out."], "values": {"plasma_frequency_eV": 3.65, "rms_fermi_velocity_1e5_m_per_s": 4.91, "resistivity_times_mean_free_path_1e-16_ohm_m2": 19.7, "lowest_plasma_frequency_eV": 3.34, "highest_plasma_frequency_eV": 4.2, "resistivity_times_mean_free_path_along_best_axis_1e-16_ohm_m2": 19.5, "resistivity_times_mean_free_path_along_worst_axis_1e-16_ohm_m2": 20.3}, "measured": ["Measured: plasma energy 2.6 eV (Drude fit to optical constants).", "Measured: plasma energy 2.6 eV (optical)."], "structure": {"cell": {"a": 4.78, "c": 6.555}, "sites": [["Ta", "3c", 0.5, 0, 0], ["Si", "6i", 0.1583, 0.3166, 0]], "relaxed_in": "r²SCAN", "starting_structure": "a calculated one from the Materials Project"}, "ground_state": {"method": "r²SCAN", "program": "dft", "energy_above_hull_meV_per_atom": 0, "magnetic_order": "none"}, "notes_on_the_results": {"notes": ["The plasma frequency is 3.34 eV in the ab plane and 4.20 along c, with a root mean square of 3.65.", "The resistivity times λ is 19.5 × 10⁻¹⁶ Ω m² in the ab plane and 20.3 along c, with a harmonic mean of 19.7."]}, "run_times": {"this_property": ["r²SCAN single point with band energies, 2 runs (9 atoms, 384 k-points): 9 s (bands at 56 k-points) and 14 s (bands at 144 k-points) on 4 vCPUs (AMD EPYC).", "r²SCAN single point with band energies (9 atoms, 384 k-points, bands at 320 k-points): 13 s on 16 vCPUs (AMD EPYC).", "BoltzTraP2, band interpolation and Boltzmann transport, 2 runs (9 atoms, 3 bands): 7 s (56 irreducible k-points) and 7 s (144 irreducible k-points) on 4 vCPUs (AMD EPYC).", "Together these used 5.9 vCPU-minutes."]}}